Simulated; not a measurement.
{"formula": "MgFeSn4", "space_group": "I4/mcm", "property": "electric field gradients and quadrupole couplings", "method": {"name": "r²SCAN", "program": "dft", "known_error": "In our tests on 74 crystals, none a known magnet or with a U, 83 quadrupole couplings lay typically 10% from the measured ones, but small ones can be far off, and in four salts with nearly degenerate d orbitals Fe's Mössbauer splittings were mostly 1.6 to 3 times too large."}, "notes": ["The gradients are for atoms at rest. Vzz is the tensor's principal value of largest size. A coupling is the size of eQVzz/h, for the isotope's tabulated quadrupole moment Q (Stone, IAEA, INDC(NDS)-0833, 2021).", "Spin–orbit coupling is left out, which can move the gradients at and beside Sn. In our tests it moved some heavy elements' by next to nothing, and Bi's in Bi₂Se₃ by over half.", "The gradients are those of the magnetic state, whose order, uneven filling of the orbitals or slight distortion can give a site a gradient or an asymmetry that the structure's symmetry forbids. Where it makes a site's atoms differ, the largest is given. An NQR line leaves out the hyperfine field of that order, which would split it.", "The remaining notes are on the crystal's structure and ground state.", "r²SCAN puts the magnetic metals Cr, Fe and Co too low in energy beside many of their compounds, so one that has been made can seem unstable, most of all where that element is among its competing phases. r²SCAN puts grey tin, the reference for Sn, about 0.1 eV per atom too far below white tin, the metal (against the real difference in Mehl et al., arXiv:2010.07168). So a metal's formation energy can be about 0.1 eV too high for each Sn atom, as our fit to measured intermetallics also finds, with a wide scatter. That changes its energy above the hull only where elemental Sn is a competing phase.", "r²SCAN can give a metal moments that are too large, or that the real one lacks, and can choose the wrong order."], "caution": "Some of these results are doubtful; see the notes after them.", "values": {"sites": {"Mg": {"Vzz_1e21_V_per_m2": -1.45, "asymmetry": 0.0, "Vzz_axis": "along c (towards a neighbouring Fe)", "isotope": "25Mg", "quadrupole_coupling_size_MHz": 6.99, "highest_NQR_line_MHz": 2.1}, "Fe": {"Vzz_1e21_V_per_m2": null}, "Sn": {"Vzz_1e21_V_per_m2": -10.8, "asymmetry": 0.43}}}, "structure": {"cell": {"a": 6.782, "c": 11.55}, "sites": [["Mg", "4c", 0, 0, 0], ["Fe", "4a", 0, 0, 0.25], ["Sn", "16l", 0.1578, 0.6578, 0.1408]], "relaxed_in": "r²SCAN", "starting_structure": "a calculated one, made by putting other elements into a structure from the Materials Project or the Crystallography Open Database and relaxing it with the learned potential PET-OMat"}, "ground_state": {"method": "r²SCAN", "program": "dft", "energy_above_hull_meV_per_atom": 141, "magnetic_order": "antiferromagnetic"}, "notes_on_the_results": {"notes": ["In 10²¹ V/m², Vzz comes out as −0.4 (asymmetry 0.00) at Fe. That isn't given as a value, since it changes much with the k-points.", "At Sn, a coarser mesh of k-points may change the gradient by up to a quarter, or by 0.04 × 10²¹ V/m² where it is small."]}, "run_times": {"this_property": ["r²SCAN single point with electric field gradients, 2 runs (12 atoms, spin-polarised): 66 s (432 k-points) and 85 s (800 k-points) on 16 vCPUs (AMD EPYC)."]}}